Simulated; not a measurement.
{"property": "adsorption energy", "adsorbate": "AlMe2Cl", "adsorbate_name": "chlorodimethylaluminium", "adsorbate_formula": "C2H6AlCl", "surface": "bare β-Ga₂O₃(010)", "series": ["Adsorption of the methylaluminium chlorides on bare β-Ga₂O₃(010), changing the number of Cl", "Adsorption of compounds of Al on bare β-Ga₂O₃(010), changing the ligands", "Adsorption of AlMe2Cl on bare oxides, changing the oxide", "Adsorption of AlMe2Cl on β-Ga₂O₃(010), changing how the surface is ended"], "definition": "The energy of the slab with one adsorbate, less those of the relaxed clean slab and the free adsorbate, so that a negative one means binding. It has no zero-point, thermal or spin–orbit term.", "method": "Plane-wave PAW DFT, with a dipole correction and Gaussian smearing of 0.01 eV, extrapolated to none. r²SCAN+rVV10 relaxed the slabs at a cutoff of 570 eV with the Γ point. rev-vdW-DF2, RPBE-D3, HSE06-D3 and ωB97M-V are self-consistent single points on those structures, at 510 eV (570 for ωB97M-V). D3 is the dftd3 library's, with zero damping for RPBE and Becke–Johnson damping for HSE06. The free adsorbate is in a box, at Γ, relaxed from a conformer that the learned potential OrbMol chose. The DFT code's cutoffs are the middle of a smooth edge, and its single points have its search for lower electronic states. The slab's runs have no spin, and that with the adsorbate was tested for a magnetic state.", "slab": "The slab was cut from the bulk crystal, with 6 planes, of which the lowest 2 are held. Its back is bare and relaxed. Its cell has 48 Ga and 72 O, and one adsorbate on one side, which is 0.73 per nm².", "search": "The learned potential PET-MAD with D3 and another learned potential proposed poses from 240 starts and 48 further moves. DFT took a few steps in 12 trials, and went on to relax 4. The search was for the whole molecule, and didn't look for its reactions, whose products may lie much lower. Starts were put in contact, so a barrier may lie between the gas and a structure here.", "known_errors": "Against 25 measured energies of small molecules on bare MgO, TiO₂ and ZnO, r²SCAN+rVV10 passed our check. It missed them by 0.12 eV on average (20% of their mean), always binding too strongly, and changes between like cases by 0.08 eV (23%). The other methods' errors in the energies were 9% in rev-vdW-DF2, 17% in RPBE-D3, 24% in HSE06-D3 and 19% in ωB97M-V. None of those adsorbates had Al or Cl, so this case counts as unchecked. In 76 adsorptions of molecules on silicon and, less often, its oxide and nitride, mostly weak ones, the mean differences from our values corrected to CCSD(T) were 8% (0.05 eV) for r²SCAN+rVV10, 10% for rev-vdW-DF2, 12% for ωB97M-V, 15% for RPBE-D3 and 17% for HSE06-D3. In 70 random cases, two searches that were at least as thorough as this one differed by over 0.05 eV in five (by up to 1.2 eV, or about 50%), and in a sixth only one of them found a minimum with the molecule whole. So a lower structure is missed in a few per cent or more. In 25 cases, 1.3 to 2 times the area moved the energy by 0.02 eV on average (1%), and 0.19 at most. In 27 cases on nine crystalline faces, a slab half as thick again moved it by 0.01 eV on average (1%) and 0.08 at most, but on rutile TiO₂(110) the thickness moved it by up to 0.3 eV (12%).", "notes": ["The energies count from a single molecule, but its vapour can be largely dimers or larger clusters, from which it would bind less strongly.", "The energies here count from a higher, metastable form."], "adsorption_energy_eV": {"r²SCAN+rVV10": -3.15, "rev-vdW-DF2": -2.62, "RPBE-D3": -2.28, "HSE06-D3": -3.18, "ωB97M-V": -3.12}, "agreement": "The 5 functionals agree on the sign. They span 0.90 eV, or 29% of r²SCAN+rVV10's value.", "the_same_from_half_of_[AlMe2Cl]2_eV": {"r²SCAN+rVV10": -2.43, "rev-vdW-DF2": -1.98, "RPBE-D3": -1.71, "HSE06-D3": -2.47, "ωB97M-V": -2.43}, "lower_product_from_another_start": {"about": "So in r²SCAN+rVV10 the whole adsorbate is at best metastable. The barrier to this wasn't calculated and may be high, and other products may lie lower.", "binding": "It is split into CH3AlCl (bonded to the surface's Ga and O) and CH3 (bonded to the surface's Ga). Within the adsorbate 1 Al–C bond opened. Within the slab 1 Ga–O bond opened.", "energy_from_the_same_zero_eV": {"r²SCAN+rVV10": -5.13, "rev-vdW-DF2": -4.68, "RPBE-D3": -4.4, "HSE06-D3": -5.19, "ωB97M-V": -5.17}}, "log10_of_the_desorption_rate_per_s": {"about": "Only an estimate, which takes the binding energy for the barrier. Its prefactor of 1e16 per second is assumed, and could be off by two or three powers of ten. Each 0.1 eV of error in the energy is about another, and r²SCAN+rVV10 mostly binds too strongly, so the true rate is probably higher, and may lie outside the range. A reaction may come first.", "150 °C": {"r²SCAN+rVV10": -22, "range_over_the_functionals": [-22, -11]}, "300 °C": {"r²SCAN+rVV10": -12, "range_over_the_functionals": [-12, -4]}}, "in_r²SCAN+rVV10": {"geometry": {"about": "A bond here is a distance within 0.4 Å of the sum of two covalent radii, or 0.3 Å with H.", "binding": "Its Al is bonded to 2 O of the surface; its Cl is bonded to 1 Ga of the surface; 1 of its C is bonded to 1 Ga of the surface.", "bonds_to_the_surface": {"adsorbate Al (which had bonds to 2 C and 1 Cl) to surface O (which had bonds to 2 Ga)": {"ang": [1.79, 1.91], "bond_index_ICOBI": [0.51, 0.47]}, "adsorbate Cl (which had bonds to 1 Al) to surface Ga (which had bonds to 4 O)": {"ang": [2.28], "bond_index_ICOBI": [0.61]}, "adsorbate C (which had bonds to 1 Al and 3 H) to surface Ga (which had bonds to 4 O)": {"ang": [2.07], "bond_index_ICOBI": [0.63]}}, "height_of_its_lowest_Al_over_the_outermost_O_ang": 1.32, "its_most_changed_bonds_free_and_adsorbed_ang": {"Al–C": [[1.937, 2.283], [1.937, 1.961]], "Al–Cl": [[2.112, 2.404]]}, "angles_free_and_adsorbed_deg": {"at its bonded Al": [[116.4, 116.5, 127.1], [88.2, 89.8, 142.6]]}, "largest_move_in_the_slab_but_for_H_ang": {"O": 0.35}, "shortest_distance_to_its_periodic_images_ang": 7.48}, "parts_of_the_energy_eV": {"straining_the_slab": 1.86, "straining_the_adsorbate": 3.33, "joining_the_two_in_those_shapes": -8.34}, "rVV10's_term_within_the_whole_eV": -0.44, "bader_charges_e": {"net_on_the_adsorbate's_atoms": 0.49, "at_its_closest_bonds_before_and_after": {"adsorbate Cl (which had bonds to 1 Al)": [-0.85, -0.7], "adsorbate Al (which had bonds to 2 C and 1 Cl)": [2.36, 2.49], "surface O (which had bonds to 2 Ga)": [-1.23, -1.46], "adsorbate C (which had bonds to 1 Al and 3 H)": [-0.77, -0.6]}}, "dipole_of_the_free_adsorbate_debye": 2.09, "shift_of_the_vacuum_level_on_adsorption_eV": -0.04, "other_relaxed_structures": [{"binding": "Its Al is bonded to 1 O of the surface; 1 of its C is bonded to 1 Ga of the surface; its Cl is bonded to 1 Ga of the surface.", "closest_bonds": ["adsorbate Al (which had bonds to 2 C and 1 Cl) to surface O (which had bonds to 2 Ga), 1.74 Å", "adsorbate C (which had bonds to 1 Al and 3 H) to surface Ga (which had bonds to 4 O), 2.09 Å"], "energy_from_the_same_zero_eV": -3.0}, {"binding": "Its Al is bonded to 1 O of the surface; its Cl is bonded to 1 Ga of the surface.", "closest_bonds": ["adsorbate Al (which had bonds to 2 C and 1 Cl) to surface O (which had bonds to 2 Ga), 1.81 Å", "adsorbate Cl (which had bonds to 1 Al) to surface Ga (which had bonds to 4 O), 2.33 Å"], "energy_from_the_same_zero_eV": -2.79}], "structure": {"about": "In Å, from the slab's nearest atom, with z along the outward normal.", "cell_ang": [[11.595, 0.0, 0.0], [-2.913, 11.854, 0.0], [0.0, 0.0, 29.0]], "adsorbate": ["Al 1.17 0.08 1.34", "C 1.37 -2.18 1.57", "H 1.99 -1.53 2.21", "H 2.12 -2.88 1.20", "H 0.71 -2.68 2.28", "C 0.14 0.15 3.01", "H -0.61 -0.64 3.06", "H -0.39 1.11 3.08", "H 0.76 0.07 3.91", "Cl 2.20 2.16 1.98"], "nearest_atoms_of_the_slab": ["O 0.00 0.00 0.00", "O 2.66 0.09 0.14", "Ga 0.22 -1.98 -0.14", "O 3.16 -4.29 0.07", "Ga 2.88 1.99 -0.18", "Ga 1.53 -4.77 -0.30", "O -0.02 -3.93 -0.12", "O 3.01 3.92 -0.18", "O 1.40 -1.99 -1.62", "Ga 0.05 1.03 -1.49", "Ga 2.90 -0.95 -1.38", "Ga 1.42 4.70 -0.31", "O 1.59 2.02 -1.60", "Ga 4.23 -4.04 -1.43", "O 4.39 -2.07 -1.53", "O -0.18 4.12 0.04", "O -2.89 0.06 0.09", "O 5.76 -3.62 0.05"]}}, "orbital_levels_from_the_vacuum_eV": {"about": "A thin slab's edges differ from a thick crystal's, and may be those of either face. An empty level within 1.2 eV of the vacuum is left out.", "r²SCAN+rVV10": {"clean_slab_over_the_whole_zone": {"highest_filled": -6.41, "lowest_empty": -4.49}, "free_adsorbate": {"highest_filled": -6.88}, "with_the_adsorbate_on_the_mesh": {"highest_filled": -6.37, "lowest_empty": -4.39, "shares_of_those_on_the_adsorbate": [0.0, 0.02]}}, "HSE06": {"clean_slab_over_the_whole_zone": {"highest_filled": -7.19, "lowest_empty": -4.08}, "free_adsorbate": {"highest_filled": -7.51}, "with_the_adsorbate_on_the_mesh": {"highest_filled": -7.15, "lowest_empty": -4.0, "shares_of_those_on_the_adsorbate": [0.89, 0.01]}}}, "runs_below": "They are those on the slab with its adsorbate, and any that ran out of memory. The references' had like inputs, and are left out with their warnings. The first steps were stopped after six on purpose, which the DFT code can call a failure.", "run_times": ["relaxations with a learned potential, and not DFT (130 atoms): 42 s on one shared H100.", "search for poses with the learned potential PET-MAD-S 1.6.0 and D3 (130 atoms): 1,376 s on 16 vCPUs (AMD EPYC).", "r²SCAN+rVV10 first steps from several poses in the DFT code, 4 runs (130 atoms): 194 to 564 s each on 8 vCPUs (AMD EPYC).", "r²SCAN+rVV10 relaxation, 3 runs (130 atoms): 63 to 367 s each on 8 vCPUs (AMD EPYC).", "run in the DFT code that needed more memory, 3 runs: 62 to 167 s each on 8 vCPUs (AMD EPYC).", "r²SCAN+rVV10 single point, 2 runs (130 atoms): 108 to 192 s each on 16 vCPUs (AMD EPYC).", "r²SCAN+rVV10 single point, 2 runs (130 atoms): 168 to 179 s each on 8 vCPUs (AMD EPYC).", "rev-vdW-DF2 and RPBE single points, 2 runs (130 atoms): 50 to 55 s each on 8 vCPUs (AMD EPYC).", "HSE06 single point, 2 runs (130 atoms): 17 to 20 s each on one H200.", "ωB97M-V single point, 2 runs (130 atoms): 22 to 25 s each on one H200."]}